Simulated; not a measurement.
{"property": "migration barrier of a dopant or an impurity", "host": "SiGe", "host_structure": "ordered zinc-blende", "guest": "Ta", "defect": "interstitial Ta", "charge": 1, "unpaired_electrons": 2, "choice_of_charge": "A rough first look in r²SCAN tried the charges +2, +1 and 0. This one was taken as the lowest of those over part of the gap. It needn't be the stable one at a given Fermi level.", "definition": "The highest point of the lowest path that was found on which the guest can travel without end in at least one direction, counted from the defect's lowest form (a form is a relaxed local minimum), at a fixed charge and spin. As for diffusion in equilibrium, the path needn't pass through that form, though a guest that starts there has to get out of it first. The guest may take a host atom's site while that atom stays beside it (within 3.3 Å for the lowest form, unless the path has a lower one, and about 4.7 Å on the way, or 0.3 Å more in the larger cell). It leaves out the energy to form the defect, and any trapping at others.", "method": "Plane-wave PAW DFT in our DFT code, on the host's r²SCAN lattice, with the supercell fixed and all atoms free. Forms were relaxed from many starts and joined by climbing-image elastic bands, in r²SCAN at 420 eV, in 64 sites with 2×2×2 k-points. The search then went on from its low forms and hops in 216 sites with one mean-value k-point. In all it took 145 relaxations and 66 bands in r²SCAN. r²SCAN's barrier is from single points on the deciding structures, at 520 eV with 2×2×2 k-points. HSE06's adds to each of those the change from r²SCAN to HSE06 in the 64-site cell, where both relaxed the forms and the bands. HSE06 had no search of its own. The number of unpaired electrons was held, and a path on which it changes could be lower. A charged cell has a uniform background, and no correction, which would nearly cancel in a barrier. There is no zero-point, thermal, spin–orbit or added dispersion term.", "known_errors": "Against measured barriers of interstitials, r²SCAN missed 13 in covalent semiconductors, mostly silicon, by 0.11 eV on average (at worst 0.75 too low); 5 of H, Li and He in TiO₂, SnO₂ and In₂O₃ by 0.42 eV on average (at worst 1.15 too low); and 10 loosely measured ones, most in nitrides, by 0.43 eV on average (at worst 1.15 too low). HSE06 did about as well. None was of a halogen or in HfO₂, ZrO₂ or Al₂O₃, and a measured barrier can include trapping or be along a harder direction. The search can miss a lower form or path. A second one, with other random starts and twice the effort, moved 3 of 97 barriers by over 0.1 eV. VASP, on the same structures, came within 0.02 eV of 18 r²SCAN barriers of closed-shell defects in hosts with a gap, on average, and 0.11 at worst.", "migration_barrier_eV": {"r2SCAN": 2.03, "HSE06": 2.04}, "r2SCAN_barrier_is_for_travel": "in all three dimensions", "directions": {"about": "These are r²SCAN's as relaxed, and those by extent count from form A. Directions and planes are in the conventional cell, and stand for their equivalents, which together may span more dimensions than one path does. All but the lowest had a lighter search, and so are upper bounds.", "r2SCAN_barriers_by_extent_of_travel_eV": {"in all three dimensions": 2.03}}, "path": {"about": "Structures and energies here are r²SCAN's as relaxed, before the final single points, and energies count from form A. A letter stands for all of a form's copies by symmetry, and a hop may be taken either way. Up to five of the lowest forms are listed, with those on the path. Other atoms than those named may lie well off their sites.", "forms": {"A": {"r2SCAN_energy_eV": 0.0, "is": "Ta between the sites. Nearest to the guest are 4 Si at 2.45 to 2.51 Å and 6 Ge at 2.82 to 2.88 Å."}, "B": {"r2SCAN_energy_eV": 0.53, "is": "Ta between the sites. Nearest to the guest are 4 Ge at 2.51 to 2.58 Å and 6 Si at 2.78 to 2.87 Å."}, "C": {"r2SCAN_energy_eV": 2.32, "is": "Ta on a site of Ge, with a displaced Ge atom 2.6 Å from it. Nearest to the guest are 4 Si at 2.50 to 2.55 Å and 1 Ge at 2.61 Å."}, "D": {"r2SCAN_energy_eV": 2.35, "is": "Ta on a site of Si, with a displaced Si atom 2.4 Å from it. Nearest to the guest are 1 Si at 2.43 Å and 4 Ge at 2.54 to 2.59 Å."}}, "hops": [{"hop": 1, "between": ["B", "A"], "largest_moves": "Ta by 2.4 Å", "r2SCAN_energies_along_it_eV": [0.51, 0.74, 1.65, 2.03, 1.28, 0.15, 0.05], "is_the_highest": true, "its_moments_or_occupations_change_on_the_way": true}], "a_sequence_of_hops_that_repeats": [1, 1], "at_the_highest_saddle": "Nearest to the guest are 3 Si at 2.48 to 2.57 Å and 3 Ge at 2.53 to 2.62 Å."}, "other_spins_with_energies_over_this_lowest_form": [{"unpaired_electrons": 0, "is_a_closed_shell": true, "lowest_form_eV": {"r2SCAN": 0.08, "HSE06": 0.09}, "top_of_its_path_eV": {"r2SCAN": 2.34, "HSE06": 2.39}}, {"unpaired_electrons": 4, "lowest_form_eV": {"r2SCAN_in_the_smaller_cell": 0.59}, "top_of_its_path_eV": {"r2SCAN_in_the_smaller_cell": 2.27}}], "r2SCAN_as_relaxed_by_sites_in_the_supercell_eV": {"64": 2.09, "216": 2.03, "64, for the larger cell's form and saddle": 2.09}, "structures": {"about": "The cells are the host's r²SCAN ones. The atoms are those within 4.5 Å of the guest, in Å from it, as r²SCAN relaxed them. The saddle needn't lie beside the lowest form.", "space_group": "F-43m (216)", "conventional_cell_ang": [[5.545, 0.0, 0.0], [0.0, 5.545, 0.0], [0.0, 0.0, 5.545]], "supercell_ang": [[0.0, 0.0, 16.635], [16.635, 0.0, 0.0], [0.0, 16.635, 0.0]], "lowest_form": ["Ta 0.00 0.00 0.00", "Si -1.41 -1.42 1.41", "Si -1.49 1.43 -1.43", "Si 1.43 -1.49 -1.43", "Si 1.43 1.43 1.49", "Ge 2.82 0.00 0.00", "Ge 0.00 2.82 0.00", "Ge 0.00 0.00 -2.82", "Ge 0.02 0.02 2.88", "Ge -2.88 0.01 -0.02", "Ge 0.02 -2.88 -0.02"], "highest_saddle": ["Ta 0.00 0.00 0.00", "Si -0.87 -0.63 2.24", "Si -0.88 2.25 -0.62", "Ge 0.81 0.58 -2.32", "Ge 0.81 -2.34 0.59", "Si 2.31 -0.81 -0.79", "Ge -2.39 0.77 0.77", "Si 2.01 2.02 2.02", "Ge -2.08 -2.08 -2.07", "Ge 3.50 0.67 0.67", "Ge 0.65 0.71 3.51", "Ge 0.65 3.51 0.72", "Si -3.55 -0.72 -0.72", "Si -0.71 -0.77 -3.56", "Si -0.71 -3.57 -0.77"]}, "warnings_in_any_run_including_those_set_aside": {"cutoff_below_recommended": "The cutoff of 420 eV is below the recommended 500 eV.", "changed_orbitals": "An atom's p, d or f electrons moved to other orbitals or atoms between two SCF runs.", "neb_electronic_states": "The barrier may be based on energies from two different electronic states.", "neb_end_point": "The last end point has a residual force of 0.096 eV/Å, so the barrier from this end point is underestimated.", "barrier_in_doubt": "The path is highest at an end point, so it has no barrier, to the accuracy of force_tolerance.", "changed_spin": "The magnetic moment of an atom or the cell changed by 0.2 Bohr magnetons between two SCF runs.", "lost_moment": "An atom or the cell lost its initial magnetic moment."}, "run_times": ["a first look at one charge, with several r²SCAN relaxations side by side, in our DFT code (65 atoms): 1,382 s on 16 vCPUs (AMD EPYC).", "a stretch of the search, which is many r²SCAN relaxations and elastic bands, in our DFT code, 9 runs (65 to 217 atoms): 2,666 to 7,417 s each on 16 vCPUs (AMD EPYC, Intel Xeon).", "r²SCAN single point, in our DFT code, 12 runs (65 atoms): 27 to 355 s each on 16 vCPUs (AMD EPYC, Intel Xeon).", "a stretch of the search, which is many r²SCAN relaxations and elastic bands, in our DFT code (217 atoms): 4,495 s on 32 vCPUs (AMD EPYC).", "r²SCAN single point, at the higher cutoff and on the finer mesh, in our DFT code, 4 runs (217 atoms): 321 to 905 s each on 16 vCPUs (AMD EPYC).", "r²SCAN single point, at the higher cutoff and on the finer mesh, in our DFT code (217 atoms): 652 s on 32 vCPUs (AMD EPYC).", "relaxations in r²SCAN and then in HSE06, in our DFT code, 2 runs (65 atoms): 289 to 558 s each on 16 vCPUs (AMD EPYC).", "elastic bands in r²SCAN and then in HSE06, with their ends' relaxations, in our DFT code (65 atoms): 1,803 s on 32 vCPUs (AMD EPYC).", "HSE06 single point, in our DFT code, 2 runs (65 atoms): 193 to 341 s each on 16 vCPUs (AMD EPYC).", "elastic bands in r²SCAN and then in HSE06, with their ends' relaxations, in our DFT code (65 atoms): 2,005 s on 16 vCPUs (AMD EPYC).", "r²SCAN single points that test a closed shell against spin-polarised states, in our DFT code (217 atoms): 923 s on 16 vCPUs (AMD EPYC).", "r²SCAN and HSE06 single points that test a closed shell against spin-polarised states, in our DFT code, 2 runs (65 atoms): 942 to 1,229 s each on 16 vCPUs (AMD EPYC)."]}